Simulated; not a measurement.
{"formula": "K6RhF12", "space_group": "P-1", "property": "refractive index and optical absorption", "method": {"name": "r²SCAN by independent particles, moved to HSE06's gap, without excitons, local fields, phonons or spin–orbit coupling", "program": "dft", "known_error": "We have no test on magnets, and in our tests on 54 other crystals with direct gaps over 1.2 eV, it missed the refractive index measured below the gap by 3% on average."}, "notes": ["The onsets share the error of HSE06's gap. In our one test on a magnet of a 4d or 5d metal HSE06's gap was about 2 eV wider than the measured one, and in 44 magnetic insulators of 3d metals it missed by 0.7 eV on average.", "Coordinates of k are in the reciprocal axes of the conventional cell.", "The remaining notes are on the crystal's structure and ground state.", "r²SCAN can choose the wrong magnetic order, or give one to a crystal that really has none."], "caution": "Some of these results are doubtful; see the notes after them.", "structure": {"cell": {"a": 7.182, "b": 7.206, "c": 7.213, "alpha": 101.11, "beta": 93.07, "gamma": 105.15}, "sites": [["K", "2i", 0.1198, 0.536, 0.2776], ["K", "2i", 0.2694, 0.1714, 0.6415], ["K", "2i", 0.4724, 0.7472, 0.8072], ["Rh", "1a", 0, 0, 0], ["F", "2i", 0.041, 0.2508, 0.9362], ["F", "2i", 0.1125, 0.1234, 0.2539], ["F", "2i", 0.2079, 0.4839, 0.5994], ["F", "2i", 0.2564, 0.9872, 0.9299], ["F", "2i", 0.4021, 0.8702, 0.4864], ["F", "2i", 0.446, 0.5724, 0.1036]], "relaxed_in": "r²SCAN", "starting_structure": "a calculated one from the Alexandria database"}, "values": {"refractive_index_at_long_wavelengths": 1.5, "electronic_permittivity": 2.24, "refractive_index_at_589_nm": 1.55, "refractive_index_at_589_nm_by_polarisation": {"at 36° from a": 1.45, "at 36° from c": 1.54, "at 33° from b": 1.65}, "birefringence_at_long_wavelengths": 0.129, "birefringence_at_589_nm": 0.204, "abbe_number": null, "onset_of_direct_absorption_at_1_per_μm_eV": 2.61, "onset_above_band_gap_eV": 0.25, "onset_of_direct_absorption_at_10_per_μm_eV": 3.0, "direct_absorption_at_589_nm_per_μm": 0, "efficiency_of_an_ideal_solar_cell_0.5_μm_thick_by_direct_absorption_percent": 7.1}, "ground_state": {"method": "r²SCAN", "program": "dft", "energy_above_hull_meV_per_atom": 37, "magnetic_order": "ferromagnetic", "kind_of_order_is_decided_in_this_method": false}, "notes_on_the_results": {"notes": ["Every transition is moved up by 1.74 eV, which makes the least direct gap 2.37 eV, as in HSE06. That is also its band gap, to within 0.02 eV.", "The transition across r²SCAN's least direct gap, at the zone-boundary point k = (0, 0.5, −0.5), is forbidden or nearly so: its Kane energy 2|p|²/m is under 0.01 eV. The first transition at that point whose mean Kane energy is 1 eV or more lies 2.95 eV higher.", "Some polarisation reaches 1 per μm at 2.60 eV, and each has done so by 2.96 eV. But they don't all reach it at once until 4.96 eV.", "Up to 9 eV, the mean ε₂, smoothed by 0.1 eV, has 6 peaks, of which the lowest in energy and the most prominent are 1.4 at 3.1 eV, 3.5 at 5.4 eV, 1.8 at 8.0 eV and 4.5 at 8.9 eV.", "The mean index rises by 0.0896 from 656 to 486 nm, for an Abbe number of 6.2, which doesn't count, since the crystal absorbs at or near those wavelengths.", "Sunlight (AM1.5G) offers 8.0 mA/cm² above the band gap of 2.36 eV, of which a film 500 nm thick on a mirror, with no reflection at its front, absorbs 3.8. With only the radiative loss of a perfect absorber with that gap, a film's efficiency would be 7.1%. That is as uncertain as the absorption near the edge.", "The shift exceeds the gap that it corrects, so the strength of the absorption near the edge is uncertain. Where that absorption is strong, the index is uncertain too, even at long wavelengths. In a magnet one shift for all transitions is crude, and those within an ion's own shell, which colour many such crystals, are missing.", "The remaining notes are on the crystal's structure and ground state.", "The crystal's relaxation moved far from the starting structure.", "The crystal's relaxation began in space group R-3 with 19 atoms in the primitive cell, and didn't keep that symmetry.", "The magnetic order is undecided, since the lowest states are too close to rank with confidence.", "Without a U, the gap in r²SCAN of a compound with moments on an open d shell can be several times too narrow.", "The ground state leaves out spin–orbit coupling, which is strong on Rh, and can change or remove the moments, and with them the order and any gap."]}, "run_times": {"this_property": ["HSE06 single point with band energies (19 atoms, 3×3×3 k-mesh, bands at 9 k-points, spin-polarised): 2.0 min on 16 vCPUs (Intel Xeon).", "r²SCAN single point with independent-particle optics (19 atoms, 120 k-points, 60-point k-mesh for the optics, 154 bands, k·p interpolation between the k-points, spin-polarised): 82 s on 16 vCPUs (Intel Xeon).", "r²SCAN single point with independent-particle optics (19 atoms, 120 k-points, 1 k-point for the optics, 32 empty bands, spin-polarised): 2.4 min on 16 vCPUs (Intel Xeon).", "Together these used 92 vCPU-minutes."]}}